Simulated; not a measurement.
{"material": "amorphous SiO₂/largely crystalline HfO₂ with an oxide layer of 75% Dy and 25% Nb", "family": "dipole layers between amorphous silica and largely crystalline hafnia", "design": {"dopant": "Dy", "codopant": "Nb", "share": 25}, "added_cations_1e14_per_cm2": {"Dy": 5.44, "Nb": 1.81}, "method": "Learned potentials made this structure. NEP89 quenched the two films, and PET-MAD relaxed them, and then, with every mass set to 25 u, melted the middle of the stack at 5000 K, held it at 3200 K for 4.5 ps, cooled it to 1400 K in 9 ps and then to 100 K, and relaxed it. r²SCAN in our DFT code at 500 eV (PAW, Γ point, dipole correction) then relaxed it for up to 12 steps, towards 0.12 eV/Å. Atoms tagged 0 stayed where the potentials put them, and those tagged 2 moved as one body. The undoped stacks' and crystalline oxides' values were calculated beforehand in our DFT code, with the same PAW files. A threshold shift is the vacuum step of a blank, which is the same stack with a layer of HfO₂, less this stack's. The learned potential is poor for open 4f shells, so it melted Y in place of Dy, and only the DFT relaxation tells the two apart. There Dy is trivalent, with its 4f electrons held in the core, so their levels are left out of the gap.", "check_against_measurements": "This method missed its check: for six elements, differences between mean shifts were 0.32 V off, where 0.25 was allowed and predicting no change gives 0.44. That supports a large change's direction, and not its size. The other quantities are unchecked. Measured with Dy alone, in other stacks: about −0.25 V from a 1 nm cap, of which an unknown share reached the interface (Van Elshocht et al., Journal of Vacuum Science and Technology B 27, 209, 2009). No measured shift was compared for Nb.", "limits": "There is no silicon channel, gate metal or fixed charge, and the layer was put at the interface by hand. The potentials have no explicit long-range electrostatics. PET-MAD's energies favour large dipoles more than r²SCAN's do, so it probably exaggerates differences between layers. The slab's free faces can set its gap. The melt's height is fixed by an assumed volume for each oxide, which the added thickness mostly repeats.", "note": "This is one small glass. Its step scatters from glass to glass by 0.6 to 1.2 V, depending on the layer, so only the mean of many is a prediction. A state's shares are as our DFT code divides it among the atoms, and another division would give other shares.", "caution": "Some of these results are doubtful; see the notes after them.", "zero_of_the_shifts": "The blank only adds HfO₂ to HfO₂, which should shift nothing, yet its vacuum step lies 0.26 ± 0.05 V from that of the stack with no layer, for an unknown cause. So the zero of these shifts is unsure by about that much, and those from the blank were mostly more negative than the measured ones.", "threshold_shift_of_all_cells_V": {"mean": -0.32, "standard_error": 0.066, "cells": 128, "mean_from_the_stack_with_no_layer": -0.056}, "r2SCAN": {"vacuum_step_hafnia_less_silica_eV": -1.504, "slab_gap_eV": 3.98, "highest_filled_state_shares": {"O": 0.95, "Si": 0.0, "Hf": 0.03, "Nb": 0.0, "Dy": 0.01}, "lowest_empty_state_shares": {"O": 0.36, "Si": 0.0, "Hf": 0.24, "Nb": 0.39, "Dy": 0.01}, "threshold_shift_V": -0.321, "largest_force_left_eV_per_angstrom": 0.078, "dopants": {"Dy": {"effective_coordination_number": 4.98, "oxygen_bond_angstrom": 2.232, "share_of_its_oxygens_on_Si": 0.39, "share_of_its_oxygens_on_Hf": 0.61}, "Nb": {"effective_coordination_number": 4.49, "oxygen_bond_angstrom": 1.907, "share_of_its_oxygens_on_Si": 0.22, "share_of_its_oxygens_on_Hf": 0.44}}, "Si_O_Si_bridges": 40, "oxygens_on_one_Si": 16, "O_O_bonds": 0}, "structure_from_the_learned_potentials": {"cell_angstrom": [10.5, 10.5, 29.0], "elements": "O Si O O O O O O Si Si O O O Si O O O Si O O Si O O O Si Si O Si Si Si Si O O O O O O Si Si O Si O Si O O O O O Si Si O O O Si O O O Si O O Si O Si O O Si Si O O O O O Hf O O O Hf O O O O O O O O O Hf O Hf O O O O O O O Hf O O O O O Hf O Hf O O O Hf O Hf Hf Hf O O O Hf O Hf Hf O O O Hf Hf O Hf O Hf O O Hf O O O Hf O Hf Hf Hf O Hf O O O O Nb O Dy O O O O O O Nb Dy O O Dy Dy Dy O Dy O O", "tags": "1100001100011111010100011011000110001000100101011100010010010101011010002121112222112222121221221112211112122222121211112112212221221111121221111111111111111111111111", "positions_angstrom": [[1.017, 0.498, 13.369], [0.716, 1.25, 9.141], [7.84, 9.416, 5.519], [8.157, 5.403, 7.308], [1.144, 0.239, 5.766], [3.814, 4.537, 5.506], [6.084, 8.65, 10.237], [6.332, 0.81, 9.686], [5.002, 1.686, 6.041], [2.759, 5.348, 6.469], [5.724, 2.92, 5.296], [3.383, 10.061, 11.998], [4.006, 9.874, 9.436], [2.778, 9.781, 10.52], [7.829, 6.832, 10.714], [6.277, 9.752, 14.14], [7.448, 3.324, 8.817], [9.012, 5.796, 10.924], [1.737, 1.59, 7.888], [2.025, 8.29, 10.688], [8.158, 5.497, 5.681], [0.932, 2.723, 5.568], [3.029, 6.828, 5.888], [9.448, 5.077, 9.527], [0.483, 8.039, 11.176], [9.995, 9.21, 8.571], [9.947, 8.606, 10.059], [0.021, 9.796, 13.76], [6.322, 9.556, 6.085], [4.019, 7.942, 6.503], [8.679, 4.283, 8.359], [5.483, 5.956, 9.789], [8.799, 4.577, 11.904], [1.177, 5.092, 6.368], [6.14, 9.698, 7.703], [0.122, 8.522, 5.523], [0.206, 3.813, 13.498], [4.744, 5.787, 8.365], [5.435, 4.437, 5.75], [9.903, 0.354, 8.621], [6.235, 7.086, 10.71], [5.652, 0.36, 5.425], [0.051, 3.935, 6.146], [2.808, 4.228, 10.987], [9.838, 3.474, 7.54], [5.051, 3.045, 10.037], [8.956, 8.503, 7.559], [1.61, 0.296, 10.127], [0.617, 3.287, 14.959], [6.103, 2.316, 9.027], [4.578, 7.365, 7.94], [5.369, 8.294, 5.671], [9.338, 4.465, 5.192], [7.529, 0.281, 14.23], [8.583, 6.984, 5.281], [2.973, 9.179, 6.412], [0.258, 2.478, 10.034], [1.333, 9.26, 6.37], [5.412, 1.902, 7.587], [0.219, 8.622, 12.636], [9.041, 8.372, 5.937], [8.938, 10.131, 13.775], [1.845, 1.586, 6.268], [7.446, 0.51, 15.895], [5.596, 4.886, 7.312], [4.13, 3.408, 11.377], [5.638, 9.886, 9.24], [3.397, 1.702, 5.859], [0.023, 6.44, 11.286], [3.217, 5.222, 8.052], [0.969, 8.95, 7.926], [6.674, 5.241, 5.051], [6.506, 7.823, 23.522], [4.984, 0.798, 18.316], [10.463, 6.085, 23.896], [1.193, 1.426, 19.743], [6.159, 0.8, 19.886], [9.412, 2.687, 20.372], [2.404, 9.581, 23.943], [5.209, 9.572, 23.892], [2.723, 4.326, 22.119], [0.004, 4.337, 21.932], [4.01, 9.732, 20.268], [2.025, 9.726, 18.113], [2.405, 6.075, 23.937], [7.979, 0.827, 22.131], [6.505, 0.824, 23.519], [7.651, 9.577, 23.949], [8.069, 4.069, 19.666], [0.01, 0.828, 21.936], [5.075, 4.357, 12.345], [10.455, 2.588, 23.886], [2.729, 0.826, 22.128], [5.805, 6.199, 16.125], [5.26, 7.818, 21.934], [7.982, 7.831, 22.138], [0.491, 9.036, 17.156], [0.803, 5.115, 18.975], [6.691, 9.361, 19.961], [5.252, 4.323, 21.926], [2.399, 2.58, 23.938], [7.232, 3.237, 15.995], [2.93, 0.669, 19.055], [9.292, 9.536, 20.32], [2.945, 0.953, 13.713], [0.012, 7.842, 21.943], [3.894, 4.538, 17.741], [7.976, 4.332, 22.126], [3.843, 6.075, 22.409], [7.646, 2.577, 23.937], [9.094, 6.081, 22.422], [1.255, 4.329, 23.516], [0.124, 5.762, 17.314], [5.258, 0.819, 21.931], [8.816, 5.832, 16.314], [5.208, 6.068, 23.888], [5.069, 8.04, 19.533], [8.991, 3.673, 17.952], [8.323, 7.837, 19.613], [3.341, 3.112, 16.263], [5.204, 2.576, 23.885], [7.879, 1.184, 18.813], [4.015, 4.6, 14.948], [1.261, 7.831, 23.526], [1.256, 0.83, 23.52], [2.614, 2.029, 17.674], [3.845, 9.576, 22.414], [7.651, 6.074, 23.947], [9.089, 2.581, 22.412], [1.459, 7.15, 16.83], [10.461, 9.589, 23.907], [3.84, 2.577, 22.408], [3.603, 2.762, 20.226], [8.701, 5.942, 20.272], [6.713, 7.186, 18.792], [8.542, 1.871, 16.938], [6.556, 4.68, 18.381], [6.501, 4.325, 23.514], [9.818, 0.787, 19.637], [9.098, 9.581, 22.426], [2.73, 7.828, 22.131], [4.826, 4.279, 19.518], [9.989, 0.381, 17.639], [4.262, 6.118, 20.154], [4.13, 7.061, 14.312], [4.477, 8.332, 17.638], [5.21, 5.503, 13.829], [3.684, 2.165, 12.317], [0.751, 4.026, 11.328], [6.995, 5.117, 14.256], [1.964, 2.4, 14.879], [9.694, 7.741, 18.114], [0.37, 9.246, 15.235], [1.084, 4.388, 16.084], [5.671, 6.967, 12.215], [7.164, 5.051, 16.546], [4.701, 8.756, 13.113], [9.779, 2.482, 15.426], [7.366, 1.646, 13.424], [8.339, 3.462, 13.732], [1.324, 3.565, 20.18], [5.132, 10.317, 16.209], [6.415, 2.911, 20.118], [3.662, 6.628, 16.495], [3.604, 9.826, 14.7], [4.375, 1.694, 15.381]]}, "structure_after_r2SCAN": {"cell_angstrom": [10.5, 10.5, 29.0], "elements": "O Si O O O O O O Si Si O O O Si O O O Si O O Si O O O Si Si O Si Si Si Si O O O O O O Si Si O Si O Si O O O O O Si Si O O O Si O O O Si O O Si O Si O O Si Si O O O O O Hf O O O Hf O O O O O O O O O Hf O Hf O O O O O O O Hf O O O O O Hf O Hf O O O Hf O Hf Hf Hf O O O Hf O Hf Hf O O O Hf Hf O Hf O Hf O O Hf O O O Hf O Hf Hf Hf O Hf O O O O Nb O Dy O O O O O O Nb Dy O O Dy Dy Dy O Dy O O", "tags": "1100001100011111010100011011000110001000100101011100010010010101011010002121112222112222121221221112211112122222121211112112212221221111121221111111111111111111111111", "positions_angstrom": [[1.231, 0.579, 13.241], [0.729, 1.238, 9.145], [7.84, 9.416, 5.519], [8.157, 5.403, 7.308], [1.144, 0.239, 5.766], [3.814, 4.537, 5.506], [6.096, 8.687, 10.236], [6.354, 0.832, 9.685], [5.002, 1.686, 6.041], [2.759, 5.348, 6.469], [5.724, 2.92, 5.296], [3.499, 10.037, 11.915], [4.03, 9.92, 9.349], [2.838, 9.783, 10.458], [7.927, 6.869, 10.525], [6.569, 9.778, 14.058], [7.448, 3.324, 8.817], [9.105, 5.847, 10.846], [1.737, 1.59, 7.888], [2.126, 8.276, 10.547], [8.158, 5.497, 5.681], [0.932, 2.723, 5.568], [3.029, 6.828, 5.888], [9.521, 5.07, 9.479], [0.607, 8.06, 11.102], [9.995, 9.21, 8.571], [9.995, 8.647, 10.074], [0.305, 9.837, 13.667], [6.322, 9.556, 6.085], [4.019, 7.942, 6.503], [8.679, 4.283, 8.359], [5.523, 5.983, 9.767], [8.89, 4.672, 11.863], [1.177, 5.092, 6.368], [6.14, 9.698, 7.703], [0.122, 8.522, 5.523], [0.453, 3.888, 13.34], [4.744, 5.787, 8.365], [5.435, 4.437, 5.75], [9.903, 0.354, 8.621], [6.336, 7.11, 10.622], [5.652, 0.36, 5.425], [0.051, 3.935, 6.146], [2.951, 4.281, 11.012], [9.838, 3.474, 7.54], [5.102, 3.124, 9.967], [8.956, 8.503, 7.559], [1.638, 0.279, 10.112], [0.926, 3.387, 14.792], [6.121, 2.324, 9.006], [4.578, 7.365, 7.94], [5.369, 8.294, 5.671], [9.338, 4.465, 5.192], [7.829, 0.299, 14.134], [8.583, 6.984, 5.281], [2.973, 9.179, 6.412], [0.308, 2.483, 10.03], [1.333, 9.26, 6.37], [5.412, 1.902, 7.587], [0.486, 8.628, 12.584], [9.041, 8.372, 5.937], [9.213, 10.089, 13.718], [1.845, 1.586, 6.268], [7.763, 0.586, 15.786], [5.596, 4.886, 7.312], [4.287, 3.472, 11.357], [5.655, 9.922, 9.224], [3.397, 1.702, 5.859], [0.122, 6.477, 11.19], [3.217, 5.222, 8.052], [0.969, 8.95, 7.926], [6.674, 5.241, 5.051], [6.983, 7.971, 23.333], [5.404, 0.938, 18.152], [10.939, 6.233, 23.706], [1.632, 1.602, 19.577], [6.588, 0.929, 19.71], [9.877, 2.849, 20.176], [2.881, 9.729, 23.754], [5.686, 9.72, 23.703], [3.199, 4.474, 21.93], [0.48, 4.485, 21.743], [4.493, 9.883, 20.098], [2.405, 9.822, 18.068], [2.882, 6.223, 23.748], [8.455, 0.975, 21.942], [6.981, 0.972, 23.33], [8.127, 9.725, 23.76], [8.503, 4.21, 19.481], [0.486, 0.976, 21.746], [5.266, 4.4, 12.303], [10.931, 2.736, 23.697], [3.205, 0.974, 21.938], [6.17, 6.313, 15.981], [5.736, 7.966, 21.745], [8.458, 7.979, 21.949], [0.905, 9.14, 17.042], [1.19, 5.222, 18.753], [7.146, 9.502, 19.784], [5.729, 4.471, 21.737], [2.875, 2.728, 23.748], [7.592, 3.317, 15.85], [3.344, 0.797, 18.932], [9.765, 9.676, 20.136], [3.166, 0.985, 13.6], [0.488, 7.99, 21.754], [4.282, 4.6, 17.597], [8.452, 4.48, 21.937], [4.32, 6.223, 22.22], [8.122, 2.725, 23.748], [9.57, 6.229, 22.233], [1.732, 4.477, 23.326], [0.474, 5.898, 17.121], [5.735, 0.967, 21.742], [9.171, 5.965, 16.094], [5.684, 6.216, 23.698], [5.516, 8.17, 19.351], [9.364, 3.813, 17.742], [8.748, 7.986, 19.454], [3.698, 3.181, 16.086], [5.68, 2.724, 23.696], [8.323, 1.321, 18.676], [4.282, 4.748, 14.87], [1.737, 7.979, 23.336], [1.732, 0.978, 23.331], [3.01, 2.071, 17.485], [4.321, 9.724, 22.225], [8.127, 6.222, 23.758], [9.565, 2.729, 22.223], [1.844, 7.265, 16.681], [10.937, 9.737, 23.717], [4.316, 2.725, 22.219], [4.044, 2.879, 20.049], [9.134, 6.085, 20.087], [7.153, 7.331, 18.608], [8.899, 1.957, 16.788], [6.971, 4.837, 18.23], [6.977, 4.473, 23.325], [10.271, 0.931, 19.457], [9.574, 9.729, 22.237], [3.206, 7.976, 21.942], [5.265, 4.4, 19.337], [10.406, 0.508, 17.472], [4.71, 6.255, 19.965], [4.444, 7.173, 14.241], [4.871, 8.454, 17.485], [5.5, 5.601, 13.738], [3.942, 2.155, 12.214], [0.879, 4.119, 11.194], [7.275, 5.147, 14.15], [2.283, 2.51, 14.712], [10.082, 7.854, 17.937], [0.752, 9.344, 15.13], [1.378, 4.509, 15.887], [5.906, 6.99, 12.167], [7.541, 5.164, 16.362], [4.967, 8.842, 13.005], [10.123, 2.532, 15.27], [7.681, 1.635, 13.284], [8.606, 3.469, 13.642], [1.773, 3.725, 20.009], [5.456, 10.397, 16.074], [6.856, 3.037, 19.936], [4.019, 6.705, 16.395], [3.892, 9.905, 14.592], [4.71, 1.774, 15.206]]}, "notes_on_the_results": {"known_limit": "Where our DFT code holds a lanthanide's 4f shell in the core, it uses pslibrary's PAW files with an added f projector. That projector was set by agreement with VASP, so a repeat in VASP isn't wholly independent. "}, "run_times": ["melt and quench of 2 cells with the learned potential PET-MAD, 64 runs (166 atoms): 2,020 to 5,031 s each on 4 vCPUs (AMD EPYC, Intel Xeon).", "r²SCAN relaxation in our DFT code, 128 runs (166 atoms): 117 to 952 s each on 16 vCPUs (AMD EPYC, Intel Xeon).", "HSE06 single point in our DFT code, 4 runs (166 atoms): 514 to 1,185 s each on 16 vCPUs (AMD EPYC, Intel Xeon)."]}